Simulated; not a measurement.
{"formula": "ScZr3Sn2", "space_group": "P-4m2", "property": "altermagnetism and spin splitting", "method": {"name": "r²SCAN", "program": "dft", "known_error": "Its classing of a given order agreed with a second analysis for all 137 antiferromagnets in our tests, so it is as sure as the calculated order and structure."}, "notes": ["The values leave out spin–orbit coupling.", "The remaining notes are on the crystal's structure and ground state.", "r²SCAN can give a metal moments that are too large, or that the real one lacks, and can choose the wrong order."], "values": {"is_altermagnet": false, "largest_spin_moment_within_a_sphere_μB": 0.61}, "structure": {"cell": {"a": 4.175, "c": 7.967}, "sites": [["Sc", "1a", 0, 0, 0], ["Zr", "1b", 0.5, 0.5, 0], ["Zr", "2g", 0, 0.5, 0.3517], ["Sn", "2g", 0, 0.5, 0.7229]], "relaxed_in": "r²SCAN", "starting_structure": "a calculated one from the Alexandria database"}, "ground_state": {"method": "r²SCAN", "program": "dft", "energy_above_hull_meV_per_atom": 69, "magnetic_order": "antiferromagnetic"}, "notes_on_the_results": {"notes": ["In the calculated order, spins are opposed in all of the Zr1–Zr1 pairs at 4.18 Å and in none at 5.90 Å. An element's sites are numbered as they come in the structure. The real crystal's pattern can be another.", "It isn't an altermagnet, since a translation takes one spin's atoms to the other's, which makes the two spins' bands the same at every k-point. None of the orders that were searched is one."]}}